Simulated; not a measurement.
{"formula": "Mo3CrB4", "space_group": "Imm2", "property": "electric field gradients and quadrupole couplings", "method": {"name": "r²SCAN", "program": "dft", "known_error": "In our tests on 74 crystals, none a known magnet or with a U, 83 quadrupole couplings lay typically 10% from the measured ones, but small ones can be far off, and in four salts with nearly degenerate d orbitals Fe's Mössbauer splittings were mostly 1.6 to 3 times too large."}, "notes": ["The gradients are for atoms at rest. Vzz is the tensor's principal value of largest size. A coupling is the size of eQVzz/h, for the isotope's tabulated quadrupole moment Q (Stone, IAEA, INDC(NDS)-0833, 2021). A site's number counts its element's sites in the structure's order.", "The gradients are those of the magnetic state, whose order, uneven filling of the orbitals or slight distortion can give a site a gradient or an asymmetry that the structure's symmetry forbids. Where it makes a site's atoms differ, the largest is given. An NQR line leaves out the hyperfine field of that order, which would split it.", "The remaining notes are on the crystal's structure and ground state.", "r²SCAN puts the magnetic metals Cr, Fe and Co too low in energy beside many of their compounds, so one that has been made can seem unstable, most of all where that element is among its competing phases.", "r²SCAN can give a metal moments that are too large, or that the real one lacks, and can choose the wrong order."], "caution": "Some of these results are doubtful; see the notes after them.", "values": {"sites": {"Mo1": {"Vzz_1e21_V_per_m2": -0.83, "asymmetry": 0.44, "isotope": "95Mo", "quadrupole_coupling_size_MHz": 0.443, "highest_NQR_line_MHz": 0.128}, "Mo2": {"Vzz_1e21_V_per_m2": -0.87, "asymmetry": 0.59, "isotope": "95Mo", "quadrupole_coupling_size_MHz": 0.463, "highest_NQR_line_MHz": 0.131}, "Mo3": {"Vzz_1e21_V_per_m2": -3.07, "asymmetry": 0.12, "isotope": "95Mo", "quadrupole_coupling_size_MHz": 1.63, "highest_NQR_line_MHz": 0.488}, "Cr": {"Vzz_1e21_V_per_m2": -2.1, "asymmetry": 0.43, "isotope": "53Cr", "quadrupole_coupling_size_MHz": 7.61, "highest_NQR_line_MHz": 3.92}, "B1": {"Vzz_1e21_V_per_m2": -0.32, "asymmetry": 0.4, "Vzz_axis": "along b", "isotope": "11B", "quadrupole_coupling_size_MHz": 0.315, "highest_NQR_line_MHz": 0.162}, "B2": {"Vzz_1e21_V_per_m2": -0.32, "asymmetry": 0.22, "Vzz_axis": "along a", "isotope": "11B", "quadrupole_coupling_size_MHz": 0.317, "highest_NQR_line_MHz": 0.16}, "B3": {"Vzz_1e21_V_per_m2": -0.3, "asymmetry": 0.58, "Vzz_axis": "along b", "isotope": "11B", "quadrupole_coupling_size_MHz": 0.293, "highest_NQR_line_MHz": 0.154}, "B4": {"Vzz_1e21_V_per_m2": 0.19, "asymmetry": 0.43, "Vzz_axis": "along b", "isotope": "11B", "quadrupole_coupling_size_MHz": 0.191, "highest_NQR_line_MHz": 0.098}}}, "structure": {"cell": {"a": 3.08, "b": 3.09, "c": 16.667}, "sites": [["Mo", "2a", 0, 0, 0], ["Mo", "2a", 0, 0, 0.3934], ["Mo", "2b", 0, 0.5, 0.6476], ["Cr", "2b", 0, 0.5, 0.2536], ["B", "2a", 0, 0, 0.5445], ["B", "2a", 0, 0, 0.8489], ["B", "2b", 0, 0.5, 0.1072], ["B", "2b", 0, 0.5, 0.7883]], "relaxed_in": "r²SCAN", "starting_structure": "a calculated one from the Open Quantum Materials Database"}, "ground_state": {"method": "r²SCAN", "program": "dft", "energy_above_hull_meV_per_atom": 12, "magnetic_order": "antiferromagnetic"}, "notes_on_the_results": {"notes": ["By Löwdin's projections, B1's p orbital along the axis of Vzz holds 0.90 electrons, and the two across it 0.85 each on average; B2's p orbital along the axis of Vzz holds 0.92 electrons, and the two across it 0.85 each on average; B3's p orbital along the axis of Vzz holds 0.90 electrons, and the two across it 0.85 each on average. These counts move charge from anions to cations, so they compare only between sites with like neighbours, and to about 0.03 electron. In our tests an imbalance of under 0.2 electron followed the gradient poorly.", "At Mo1, Mo2, Mo3 and Cr, a coarser mesh of k-points may change the gradient by up to a quarter, or by 0.04 × 10²¹ V/m² where it is small."]}, "run_times": {"this_property": ["r²SCAN single point with electric field gradients, 2 runs (16 atoms, spin-polarised): 42 s (540 k-points) and 74 s (1,200 k-points) on 16 vCPUs (AMD EPYC).", "r²SCAN single point (16 atoms, 540 k-points, spin-polarised): 54 s on 16 vCPUs (AMD EPYC).", "Together these used 45 vCPU-minutes."]}}